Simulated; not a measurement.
{"formula": "LaBiO2S", "space_group": "P3m1", "property": "refractive index and optical absorption", "method": {"name": "r²SCAN by independent particles, moved to HSE06's gap, without excitons, local fields, phonons or spin–orbit coupling", "program": "dft", "known_error": "In our tests on 54 crystals with direct gaps over 1.2 eV, it missed the refractive index measured below the gap by 3% on average, while Abbe numbers were about a quarter too high, and absorption near the edge was often only half the measured."}, "notes": ["If p, d or f levels of Bi form a band edge, spin–orbit coupling mixes them, which can brighten a weak or forbidden transition, though not one that parity forbids. r²SCAN misplaces the f levels of La, so the transitions from or to them are unreliable.", "The onsets share the error of HSE06's gap. In our tests on 56 compounds of Tl, Pb or Bi, HSE06 without spin–orbit coupling missed the measured gap by 0.5 eV on average, and was usually too wide.", "Coordinates of k are in the reciprocal axes of the conventional cell.", "The remaining notes are on the crystal's structure and ground state.", "Without spin–orbit coupling, the gap in r²SCAN of a compound of Pb, Bi or Po can be far wider than the real one, as it is in PbTe and Bi₂Te₃.", "With spin–orbit coupling a gap in r²SCAN is usually too narrow, so it needn't be nearer the real one than the gap without."], "caution": "Some of these results are doubtful; see the notes after them.", "structure": {"cell": {"a": 4.018, "c": 6.871}, "sites": [["La", "1a", 0, 0, 0], ["Bi", "1b", "1/3", "2/3", 0.4392], ["O", "1a", 0, 0, 0.3504], ["O", "1b", "1/3", "2/3", 0.1002], ["S", "1c", "2/3", "1/3", 0.7193]], "relaxed_in": "r²SCAN", "starting_structure": "a calculated one from the Open Quantum Materials Database"}, "values": {"refractive_index_at_long_wavelengths": 2.51, "electronic_permittivity": 6.32, "refractive_index_at_589_nm": 2.65, "refractive_index_at_589_nm_by_polarisation": {"across c": 2.64, "along c": 2.68}, "birefringence_at_long_wavelengths": 0.042, "birefringence_at_589_nm": 0.045, "abbe_number": 15, "onset_of_direct_absorption_at_1_per_μm_eV": 3.9, "onset_above_band_gap_eV": 0.41, "onset_of_direct_absorption_at_10_per_μm_eV": 4.0, "direct_absorption_at_589_nm_per_μm": 0, "efficiency_of_an_ideal_solar_cell_0.5_μm_thick_by_direct_absorption_percent": 0.1}, "ground_state": {"method": "r²SCAN", "program": "dft", "energy_above_hull_meV_per_atom": 55, "magnetic_order": "none"}, "notes_on_the_results": {"notes": ["Every transition is moved up by 0.62 eV, which makes the least direct gap 3.90 eV, as in HSE06. The band gap in HSE06 is 3.49 eV, and without phonons nothing is absorbed between the two.", "The transition across r²SCAN's least direct gap, at a point near k = (0.18, 0, 0.09), is weak: its Kane energy 2|p|²/m is 0.98 eV, as a mean over polarisations (0.47 across c and 2.0 along c). The first transition at that point whose mean Kane energy is 1 eV or more lies 0.22 eV higher.", "Up to 11 eV, the mean ε₂, smoothed by 0.1 eV, has peaks of 14 at 5.8 eV and 4.6 at 10.0 eV.", "Spin–orbit coupling, which is left out, narrows the least direct gap by 0.79 eV, and may move the onsets by as much. A solar cell's efficiency could be far from this one."]}, "run_times": {"this_property": ["HSE06 single point with band energies (5 atoms, 144 k-points, bands at 1 k-point): 8 s on 16 vCPUs (AMD EPYC).", "r²SCAN single point with independent-particle optics (5 atoms, 196 k-points, 54 bands, k·p interpolation between the k-points): 24 s on 4 vCPUs (AMD EPYC).", "r²SCAN single point with independent-particle optics (5 atoms, 196 k-points, 1 k-point for the optics, 22 empty bands): 10 s on 4 vCPUs (AMD EPYC).", "Together these used 4.4 vCPU-minutes."]}}